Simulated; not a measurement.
{"formula": "Zr2TiNi4As4", "space_group": "Pm", "property": "electric field gradients and quadrupole couplings", "method": {"name": "r²SCAN", "program": "our DFT code", "known_error": "In our tests on 74 crystals, 83 quadrupole couplings of various elements lay typically 10% from the measured ones, and within 25% four times in five, though small ones can be far off."}, "notes": ["The gradients are for atoms at rest. Vzz is the tensor's principal value of largest size. A coupling is the size of eQVzz/h, for the isotope's tabulated quadrupole moment Q (Stone, IAEA, INDC(NDS)-0833, 2021). A site's number counts its element's sites in the structure's order.", "The gradient at Ni1, Ni2, Ni3 and Ni4 is less sure than the known error says. In our repeats of gradients over 0.3 × 10²¹ V/m² that passed our other checks, our DFT code's and VASP's sizes differed by over a quarter at 17 of 48 sites of Ni and 12 of 44 of Ir, against 4% of all others."], "caution": "Some of these results are doubtful; see the notes after them.", "structure": {"cell": {"a": 6.308, "b": 3.769, "c": 7.176, "beta": 90.12}, "sites": [["Zr", "1a", 0, 0, 0], ["Zr", "1b", 0.0592, 0.5, 0.6194], ["Ti", "1a", 0.5086, 0, 0.1287], ["Ni", "1a", 0.3881, 0, 0.7494], ["Ni", "1a", 0.9063, 0, 0.3699], ["Ni", "1b", 0.1644, 0.5, 0.2515], ["Ni", "1b", 0.6782, 0.5, 0.871], ["As", "1a", 0.3012, 0, 0.4252], ["As", "1a", 0.7534, 0, 0.6785], ["As", "1b", 0.3061, 0.5, 0.9388], ["As", "1b", 0.7732, 0.5, 0.2088]], "relaxed_in": "r²SCAN", "starting_structure": "a calculated one from the Open Quantum Materials Database"}, "values": {"sites": {"Zr1": {"Vzz_1e21_V_per_m2": -3.66, "asymmetry": 0.07, "isotope": "91Zr", "quadrupole_coupling_size_MHz": 15.6, "highest_NQR_line_MHz": 4.67}, "Zr2": {"Vzz_1e21_V_per_m2": -6.02, "asymmetry": 0.97, "isotope": "91Zr", "quadrupole_coupling_size_MHz": 25.6, "highest_NQR_line_MHz": 6.81}, "Ti": {"Vzz_1e21_V_per_m2": -1.68, "asymmetry": 0.97, "isotope": "49Ti", "quadrupole_coupling_size_MHz": 10.0, "highest_NQR_line_MHz": 1.93}, "Ni1": {"Vzz_1e21_V_per_m2": 1.03, "asymmetry": 0.51, "isotope": "61Ni", "quadrupole_coupling_size_MHz": 4.03, "highest_NQR_line_MHz": 2.1}, "Ni2": {"Vzz_1e21_V_per_m2": -1.39, "asymmetry": 0.26, "isotope": "61Ni", "quadrupole_coupling_size_MHz": 5.45, "highest_NQR_line_MHz": 2.76}, "Ni3": {"Vzz_1e21_V_per_m2": 3.55, "asymmetry": 0.17, "isotope": "61Ni", "quadrupole_coupling_size_MHz": 13.9, "highest_NQR_line_MHz": 6.99}, "Ni4": {"Vzz_1e21_V_per_m2": 1.74, "asymmetry": 0.53, "isotope": "61Ni", "quadrupole_coupling_size_MHz": 6.81, "highest_NQR_line_MHz": 3.56}, "As1": {"Vzz_1e21_V_per_m2": 13.4, "asymmetry": 0.82, "Vzz_axis": "at 42° to its shortest bond (to Ni)", "isotope": "75As", "quadrupole_coupling_size_MHz": 101, "highest_NQR_line_MHz": 55.9}, "As2": {"Vzz_1e21_V_per_m2": 1.79, "asymmetry": 0.03, "Vzz_axis": "along c", "isotope": "75As", "quadrupole_coupling_size_MHz": 13.4, "highest_NQR_line_MHz": 6.72}, "As3": {"Vzz_1e21_V_per_m2": 4.25, "asymmetry": 0.47, "Vzz_axis": "towards a neighbouring Ni", "isotope": "75As", "quadrupole_coupling_size_MHz": 32.0, "highest_NQR_line_MHz": 16.6}, "As4": {"Vzz_1e21_V_per_m2": 10.4, "asymmetry": 0.24, "Vzz_axis": "towards a neighbouring Ni", "isotope": "75As", "quadrupole_coupling_size_MHz": 78.3, "highest_NQR_line_MHz": 39.5}}}, "ground_state": {"method": "r²SCAN", "program": "our DFT code", "energy_above_hull_meV_per_atom": 28, "magnetic_order": "none"}, "notes_on_the_results": {"notes": ["By Löwdin's projections, As1's p orbital along the axis of Vzz holds 1.20 electrons, and the two across it 1.33 each on average; As3's p orbital along the axis of Vzz holds 1.33 electrons, and the two across it 1.33 each on average; As4's p orbital along the axis of Vzz holds 1.25 electrons, and the two across it 1.33 each on average. These counts move charge from anions to cations, so they compare only between sites with like neighbours, and to about 0.03 electron. In our tests an imbalance of under 0.2 electron followed the gradient poorly.", "At Zr1, Zr2, Ti, Ni1, Ni2, Ni3 and Ni4, a coarser mesh of k-points may change the gradient by up to a quarter, or by 0.04 × 10²¹ V/m² where it is small.", "Where the asymmetry is near 1, Vzz's sign and axis say little."]}, "run_times": {"this_property": ["Our DFT code, r²SCAN single point with electric field gradients, 2 runs (11 atoms): 28 s (512 k-points) and 43 s (1,080 k-points) on 16 vCPUs (AMD EPYC).", "Our DFT code, r²SCAN single point (11 atoms, 512 k-points): 35 s on 16 vCPUs (AMD EPYC).", "Together these used 28 vCPU-minutes."]}}